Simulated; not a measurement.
{"material": "amorphous SiO₂/largely crystalline HfO₂ with an oxide layer of 75% Pa and 25% V", "family": "dipole layers between amorphous silica and largely crystalline hafnia", "design": {"dopant": "V", "codopant": "Pa", "share": 75}, "added_cations_1e14_per_cm2": {"Pa": 5.44, "V": 1.81}, "method": "Learned potentials made this structure. NEP89 quenched the two films, and PET-MAD relaxed them, and then, with every mass set to 25 u, melted the middle of the stack at 5000 K, held it at 3200 K for 4.5 ps, cooled it to 1400 K in 9 ps and then to 100 K, and relaxed it. r²SCAN at 500 eV (PAW, Γ point, dipole correction) then relaxed it for up to 12 steps, towards 0.12 eV/Å. Atoms tagged 0 stayed where the potentials put them, and those tagged 2 moved as one body. The undoped stacks' and crystalline oxides' values were calculated beforehand in the DFT code, with the same PAW files. A threshold shift is the vacuum step of a blank, which is the same stack with a layer of HfO₂, less this stack's.", "check_against_measurements": "This method missed its check: for six elements, differences between mean shifts were 0.32 V off, where 0.25 was allowed and predicting no change gives 0.44. That supports a large change's direction, and not its size. The other quantities are unchecked. No measured shift was compared for Pa. No measured shift was compared for V.", "limits": "There is no silicon channel, gate metal or fixed charge, and the layer was put at the interface by hand. The potentials have no explicit long-range electrostatics. PET-MAD's energies favour large dipoles more than r²SCAN's do, so it probably exaggerates differences between layers. The slab's free faces can set its gap. The melt's height is fixed by an assumed volume for each oxide, which the added thickness mostly repeats.", "note": "This is one small glass. Its step scatters from glass to glass by 0.6 to 1.2 V, depending on the layer, so only the mean of many is a prediction. A state's shares are as the DFT code divides it among the atoms, and another division would give other shares.", "zero_of_the_shifts": "The blank only adds HfO₂ to HfO₂, which should shift nothing, yet its vacuum step lies 0.26 ± 0.05 V from that of the stack with no layer, for an unknown cause. So the zero of these shifts is unsure by about that much, and those from the blank were mostly more negative than the measured ones.", "threshold_shift_of_all_cells_V": {"mean": -0.267, "standard_error": 0.06, "cells": 127, "mean_from_the_stack_with_no_layer": -0.001}, "r2SCAN": {"vacuum_step_hafnia_less_silica_eV": -1.481, "slab_gap_eV": 2.202, "highest_filled_state_shares": {"O": 0.95, "Si": 0.04, "Hf": 0.01, "Pa": 0.0, "V": 0.0}, "lowest_empty_state_shares": {"O": 0.21, "Si": 0.0, "Hf": 0.01, "Pa": 0.17, "V": 0.61}, "threshold_shift_V": 0.214, "largest_force_left_eV_per_angstrom": 0.168, "dopants": {"Pa": {"effective_coordination_number": 5.27, "oxygen_bond_angstrom": 2.175, "share_of_its_oxygens_on_Si": 0.23, "share_of_its_oxygens_on_Hf": 0.54}, "V": {"effective_coordination_number": 3.83, "oxygen_bond_angstrom": 1.724, "share_of_its_oxygens_on_Si": 0.25, "share_of_its_oxygens_on_Hf": 0.38}}, "Si_O_Si_bridges": 42, "oxygens_on_one_Si": 12, "O_O_bonds": 0}, "structure_from_the_learned_potentials": {"cell_angstrom": [10.5, 10.5, 30.0], "elements": "O O Si O O O O O O Si Si O Si Si Si O O O Si O O O Si O O O Si Si O O Si O O O Si O Si O O Si O O O O O Si O Si O Si Si O O Si Si Si O O O O O Si O O O O Si Si O O O O Hf O O Hf Hf O O Hf O O O Hf O O O O O O O O O Hf O O O Hf Hf O O Hf O Hf O O Hf O Hf O Hf O O O Hf O Hf Hf O O O O O Hf Hf O Hf Hf Hf Hf O O O O O O Hf O O O O Hf O O O O O O O Pa O O Pa V V O O Pa Pa O Pa O O O O O Pa O O O O O", "tags": "0111101110000010111110111110000101101110001000100110001101101110110101012112212111112221121122221122211112222121211112222211211211111122112222221111111111111111111111111111", "positions_angstrom": [[4.499, 5.243, 8.198], [1.809, 3.236, 10.081], [4.79, 4.888, 12.53], [1.63, 3.085, 17.17], [0.999, 6.8, 13.348], [5.368, 9.921, 8.028], [3.749, 10.371, 19.073], [9.876, 10.49, 10.142], [8.192, 6.194, 11.349], [0.792, 3.009, 8.849], [7.914, 2.068, 6.574], [8.447, 5.785, 8.708], [2.76, 0.124, 5.834], [0.438, 2.083, 6.064], [9.17, 6.286, 10.069], [2.792, 8.955, 5.42], [10.496, 5.416, 10.398], [9.428, 7.874, 9.839], [1.928, 5.486, 13.485], [4.624, 9.878, 14.532], [2.148, 8.037, 11.373], [0.823, 3.657, 5.679], [3.646, 8.422, 10.89], [6.158, 0.93, 10.032], [7.742, 9.525, 11.224], [8.244, 1.574, 11.506], [9.423, 9.584, 15.697], [3.788, 9.513, 8.221], [1.086, 4.467, 8.13], [6.609, 2.054, 5.569], [2.963, 7.455, 6.251], [4.502, 7.207, 10.189], [4.731, 3.863, 5.944], [4.993, 3.484, 13.372], [4.104, 5.688, 9.745], [4.02, 1.155, 5.415], [1.445, 4.726, 10.698], [2.559, 7.095, 15.598], [5.551, 7.224, 15.99], [8.201, 5.135, 7.25], [9.337, 1.757, 5.821], [6.716, 5.608, 6.682], [10.274, 0.037, 14.792], [8.079, 3.522, 7.278], [2.84, 0.066, 7.453], [6.01, 0.874, 8.444], [4.684, 4.678, 10.909], [5.057, 2.26, 6.102], [9.622, 5.495, 6.48], [9.759, 1.456, 10.879], [7.019, 0.504, 11.361], [3.342, 8.028, 7.728], [1.396, 0.926, 5.374], [5.08, 5.308, 6.669], [1.16, 8.256, 12.648], [7.711, 5.772, 12.822], [7.493, 1.018, 7.765], [7.809, 9.325, 15.367], [3.529, 5.691, 13.205], [1.676, 6.366, 6.268], [2.515, 5.701, 10.001], [4.52, 10.383, 12.978], [9.948, 2.605, 9.725], [4.261, 6.503, 5.871], [3.469, 9.593, 9.787], [1.777, 9.281, 13.704], [0.707, 5.04, 6.617], [9.295, 9.144, 10.841], [0.707, 1.94, 7.646], [1.514, 4.468, 12.29], [5.08, 1.998, 7.714], [5.965, 0.562, 12.579], [9.023, 4.768, 23.087], [5.502, 10.276, 20.943], [9.001, 10.298, 20.935], [3.772, 2.181, 24.193], [7.272, 2.182, 24.195], [5.555, 9.753, 17.184], [5.521, 6.13, 24.568], [2.036, 9.148, 19.196], [0.328, 1.447, 12.082], [2.031, 7.602, 20.601], [7.797, 1.629, 14.882], [9.144, 9.186, 19.124], [0.268, 8.904, 22.811], [9.024, 3.326, 24.617], [3.771, 8.903, 22.808], [2.09, 2.37, 20.73], [7.795, 7.731, 18.096], [3.776, 6.182, 22.609], [3.222, 0.795, 12.757], [5.697, 7.551, 20.415], [7.266, 8.902, 22.81], [9.016, 10.016, 23.095], [7.27, 6.184, 22.609], [9.017, 0.882, 24.567], [1.926, 5.078, 20.78], [0.25, 6.48, 20.425], [5.519, 10.02, 23.098], [7.276, 3.653, 22.801], [2.021, 3.323, 24.611], [0.285, 1.319, 20.55], [8.977, 7.621, 20.534], [1.354, 0.781, 13.644], [0.33, 7.9, 18.729], [0.272, 6.184, 22.608], [5.524, 4.77, 23.086], [5.52, 0.885, 24.574], [0.268, 7.427, 24.198], [0.328, 2.896, 19.172], [3.77, 7.428, 24.197], [7.111, 5.045, 18.888], [9.016, 8.572, 24.622], [5.629, 5.053, 21.017], [5.518, 3.719, 19.439], [8.888, 2.554, 16.992], [7.359, 6.355, 20.491], [0.27, 2.18, 24.191], [2.019, 6.128, 24.564], [3.774, 3.652, 22.799], [2.02, 0.881, 24.564], [0.268, 0.933, 22.608], [6.911, 2.312, 18.697], [7.233, 1.125, 20.52], [7.266, 7.427, 24.199], [8.994, 5.048, 20.945], [2.253, 3.784, 19.126], [2.019, 10.015, 23.092], [5.392, 9.177, 19.174], [3.804, 6.51, 20.406], [3.809, 7.865, 18.765], [2.121, 9.184, 17.129], [7.268, 10.201, 19.041], [2.058, 10.338, 20.994], [3.778, 0.933, 22.61], [2.019, 8.571, 24.62], [3.75, 1.22, 20.553], [0.349, 10.428, 19.133], [7.267, 0.933, 22.611], [0.272, 3.653, 22.797], [5.517, 8.574, 24.626], [2.023, 4.767, 23.086], [9.02, 6.13, 24.566], [5.522, 3.328, 24.612], [1.494, 4.856, 14.919], [3.882, 2.57, 18.933], [9.238, 5.277, 16.256], [4.0, 5.039, 19.108], [6.105, 5.748, 12.816], [3.828, 8.638, 16.04], [2.601, 1.556, 15.218], [10.192, 8.768, 12.154], [8.95, 3.41, 15.028], [2.025, 3.083, 15.588], [5.227, 3.367, 15.134], [9.915, 8.021, 15.909], [0.488, 2.621, 14.631], [8.948, 3.771, 18.798], [0.815, 6.581, 16.75], [3.768, 3.951, 15.751], [7.582, 7.028, 16.086], [1.988, 5.544, 17.881], [5.545, 2.332, 20.898], [9.114, 10.216, 17.207], [6.609, 4.249, 15.604], [5.372, 1.823, 15.854], [7.116, 0.731, 16.641], [8.05, 6.777, 14.05], [10.174, 5.492, 18.742], [8.409, 4.352, 13.226], [4.493, 8.986, 12.123], [8.876, 2.297, 20.536]]}, "structure_after_r2SCAN": {"cell_angstrom": [10.5, 10.5, 30.0], "elements": "O O Si O O O O O O Si Si O Si Si Si O O O Si O O O Si O O O Si Si O O Si O O O Si O Si O O Si O O O O O Si O Si O Si Si O O Si Si Si O O O O O Si O O O O Si Si O O O O Hf O O Hf Hf O O Hf O O O Hf O O O O O O O O O Hf O O O Hf Hf O O Hf O Hf O O Hf O Hf O Hf O O O Hf O Hf Hf O O O O O Hf Hf O Hf Hf Hf Hf O O O O O O Hf O O O O Hf O O O O O O O Pa O O Pa V V O O Pa Pa O Pa O O O O O Pa O O O O O", "tags": "0111101110000010111110111110000101101110001000100110001101101110110101012112212111112221121122221122211112222121211112222211211211111122112222221111111111111111111111111111", "positions_angstrom": [[4.499, 5.243, 8.198], [1.779, 3.275, 10.114], [5.028, 5.024, 12.46], [2.268, 3.178, 17.127], [1.232, 7.051, 13.486], [5.368, 9.921, 8.028], [4.274, 10.781, 18.903], [10.059, 10.558, 10.177], [8.319, 6.474, 11.298], [0.792, 3.009, 8.849], [7.914, 2.068, 6.574], [8.447, 5.785, 8.708], [2.76, 0.124, 5.834], [0.438, 2.083, 6.064], [9.244, 6.399, 9.975], [2.792, 8.955, 5.42], [10.549, 5.515, 10.35], [9.542, 7.968, 9.646], [2.143, 5.705, 13.428], [4.652, 10.044, 14.452], [2.234, 7.961, 11.318], [0.823, 3.657, 5.679], [3.715, 8.441, 10.858], [6.172, 0.948, 10.031], [7.848, 9.562, 11.074], [8.314, 1.598, 11.459], [9.793, 9.913, 15.64], [3.788, 9.513, 8.221], [1.086, 4.467, 8.13], [6.609, 2.054, 5.569], [2.963, 7.455, 6.251], [4.579, 7.246, 10.15], [4.731, 3.863, 5.944], [5.328, 3.664, 13.338], [4.192, 5.717, 9.732], [4.02, 1.155, 5.415], [1.476, 4.8, 10.673], [3.136, 7.428, 15.446], [6.052, 7.41, 16.048], [8.201, 5.135, 7.25], [9.337, 1.757, 5.821], [6.716, 5.608, 6.682], [10.666, 0.325, 14.737], [8.079, 3.522, 7.278], [2.84, 0.066, 7.453], [6.01, 0.874, 8.444], [4.887, 4.746, 10.863], [5.057, 2.26, 6.102], [9.622, 5.495, 6.48], [9.83, 1.531, 10.87], [7.115, 0.519, 11.293], [3.342, 8.028, 7.728], [1.396, 0.926, 5.374], [5.08, 5.308, 6.669], [1.249, 8.39, 12.532], [7.881, 6.06, 12.782], [7.493, 1.018, 7.765], [8.187, 9.642, 15.375], [3.722, 5.797, 13.066], [1.676, 6.366, 6.268], [2.612, 5.688, 9.99], [4.638, 10.473, 12.865], [9.93, 2.654, 9.691], [4.261, 6.503, 5.871], [3.466, 9.619, 9.784], [1.853, 9.603, 13.336], [0.707, 5.04, 6.617], [9.402, 9.18, 10.724], [0.707, 1.94, 7.646], [1.554, 4.702, 12.296], [5.08, 1.998, 7.714], [6.142, 0.54, 12.569], [9.537, 5.34, 22.914], [6.046, 10.821, 20.765], [9.492, 10.872, 20.772], [4.286, 2.753, 24.02], [7.786, 2.754, 24.022], [6.076, 10.107, 17.032], [6.035, 6.702, 24.395], [2.506, 9.651, 19.07], [0.396, 1.688, 12.068], [2.563, 8.128, 20.422], [8.188, 2.014, 14.839], [9.618, 9.695, 19.084], [0.782, 9.476, 22.638], [9.538, 3.898, 24.444], [4.285, 9.476, 22.635], [2.63, 2.876, 20.532], [7.936, 8.286, 18.437], [4.29, 6.754, 22.436], [3.446, 0.987, 12.532], [6.11, 8.097, 20.454], [7.78, 9.474, 22.637], [9.53, 10.588, 22.921], [7.784, 6.756, 22.436], [9.531, 1.454, 24.394], [2.438, 5.608, 20.595], [0.73, 6.992, 20.267], [6.033, 10.592, 22.924], [7.79, 4.225, 22.628], [2.535, 3.895, 24.438], [0.816, 1.878, 20.377], [9.51, 8.177, 20.527], [1.633, 1.088, 13.485], [0.75, 8.421, 18.681], [0.786, 6.756, 22.435], [6.038, 5.342, 22.913], [6.034, 1.457, 24.401], [0.782, 7.999, 24.024], [0.826, 3.499, 19.034], [4.284, 8.0, 24.024], [7.621, 5.592, 18.686], [9.53, 9.144, 24.449], [6.142, 5.608, 20.826], [6.028, 4.263, 19.283], [9.326, 3.013, 16.86], [7.841, 6.983, 20.259], [0.784, 2.752, 24.018], [2.534, 6.7, 24.391], [4.288, 4.224, 22.626], [2.534, 1.453, 24.391], [0.782, 1.505, 22.435], [7.438, 2.893, 18.568], [7.729, 1.725, 20.375], [7.78, 8.0, 24.025], [9.489, 5.604, 20.722], [2.8, 4.244, 18.942], [2.534, 10.587, 22.919], [6.027, 9.592, 19.078], [4.302, 7.002, 20.257], [4.42, 8.307, 18.554], [2.46, 9.268, 17.021], [7.756, 10.849, 18.856], [2.564, 10.881, 20.823], [4.292, 1.505, 22.437], [2.534, 9.143, 24.447], [4.289, 1.692, 20.353], [0.859, 10.96, 18.984], [7.781, 1.506, 22.438], [0.786, 4.225, 22.624], [6.031, 9.146, 24.453], [2.538, 5.339, 22.913], [9.534, 6.702, 24.393], [6.036, 3.9, 24.439], [1.843, 5.131, 14.928], [4.448, 3.051, 18.773], [9.551, 5.694, 16.168], [4.493, 5.539, 18.935], [6.277, 5.981, 12.757], [4.374, 8.891, 16.138], [3.058, 1.956, 14.903], [10.229, 8.682, 12.042], [9.343, 3.794, 14.913], [2.431, 3.365, 15.511], [5.62, 3.661, 15.098], [10.231, 8.34, 15.9], [0.831, 2.907, 14.652], [9.442, 4.322, 18.67], [1.355, 7.058, 16.594], [4.194, 4.31, 15.686], [8.016, 7.361, 16.093], [2.448, 5.895, 17.655], [6.05, 2.887, 20.757], [9.575, 10.583, 17.132], [7.004, 4.581, 15.504], [5.784, 2.166, 15.946], [7.579, 1.189, 16.638], [8.213, 7.058, 14.033], [10.646, 6.066, 18.519], [8.652, 4.66, 13.143], [4.561, 9.042, 12.074], [9.398, 2.864, 20.372]]}, "run_times": ["melt and quench of 2 cells with the learned potential PET-MAD, 64 runs (172 atoms): 1,989 to 6,439 s each on 4 vCPUs (AMD EPYC, Intel Xeon).", "r²SCAN relaxation, 128 runs (172 atoms): 423 to 2,079 s each on 16 vCPUs (AMD EPYC, Intel Xeon).", "HSE06 single point, 4 runs (172 atoms): 623 to 1,666 s each on 16 vCPUs (AMD EPYC, Intel Xeon)."]}